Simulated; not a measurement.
{"formula": "Cs2CO3", "space_group": "P2_1/c", "property": "relaxed structure and ground state", "method": {"name": "r²SCAN0", "program": "dft", "in_general": "The crystal is relaxed with density functional theory in a plane-wave PAW code, using r²SCAN0, a hybrid of r²SCAN with a quarter of exact exchange, with spin. DFT starts from a learned potential's guess (PET-MAD or PET-OMat) where that lies near the starting structure, and from the starting structure too where the guess goes far. A few collinear magnetic orders are tried wherever a moment survives, and the relaxation keeps the starting symmetry unless such an order lowers it. All this is at 0 K, for perfectly ordered crystals, without zero-point energy, spin–orbit coupling, a Hubbard U or long-range dispersion forces. Here r²SCAN relaxes each crystal first and searches its magnetic orders. r²SCAN0 then relaxes it again on a coarser k-mesh, and its energy is corrected to the usual mesh by the change that r²SCAN shows between the two. In HSE06, where we tested it, that leaves an error of about 2 meV per atom in an insulator, and up to 20 in a metal. Where both functionals give a crystal no moments and a gap of over 0.15 eV, and r²SCAN shows that the coarser mesh displaces its structure, that is corrected in the same way."}, "structure": {"cell": {"a": 6.081, "b": 10.056, "c": 8.292, "beta": 97.07}, "sites": [["Cs", "4e", 0.2437, 0.1979, 0.4855], ["Cs", "4e", 0.2536, 0.5888, 0.333], ["C", "4e", 0.2658, 0.5708, 0.7381], ["O", "4e", 0.1299, 0.6064, 0.8361], ["O", "4e", 0.2452, 0.0438, 0.1691], ["O", "4e", 0.424, 0.6479, 0.7082]], "relaxed_in": "r²SCAN0", "starting_structure": "a calculated one from the Materials Project", "before_relaxation": {"space_group": "P2_1/c", "cell": {"a": 6.166, "b": 10.399, "c": 7.989, "beta": 97.02}, "sites": [["Cs", "4e", 0.2385, 0.2163, 0.4773], ["Cs", "4e", 0.2582, 0.5834, 0.3183], ["C", "4e", 0.2542, 0.5803, 0.7367], ["O", "4e", 0.0982, 0.6262, 0.8141], ["O", "4e", 0.2415, 0.0364, 0.1774], ["O", "4e", 0.4234, 0.6504, 0.7154]]}}, "values": {"volume_Å3_per_atom": 20.97, "density_g_per_cm3": 4.3, "formation_energy_eV_per_atom": -1.887, "band_gap_eV": 6.11, "least_direct_gap_eV": 6.13, "magnetic_order": "none"}, "notes_on_the_results": {"notes": ["Relaxed Cs₂CO₃: space group P2_1/c, 24 atoms in the primitive cell, 20.97 Å³ per atom, 4.30 g/cm³", "Neighbours: Cs1 has 7 O (6 at 3.00 to 3.34 and 1 at 3.83 Å) and 2 C at 3.40 and 3.75 Å [1 more O at 4.02 Å]. Cs2 has 8 O at 3.06 to 3.23 Å and 4 C at 3.36 to 3.53 Å. C has 3 O (2 at 1.28 and 1 at 1.29 Å) and 5 Cs at 3.36 to 3.53 Å. O1 has 1 C at 1.28 Å and 5 Cs (4 at 3.00 to 3.34 and 1 at 3.83 Å). O2 has 1 C at 1.29 Å and 5 Cs at 3.01 to 3.10 Å. O3 has 1 C at 1.28 Å and 5 Cs at 3.07 to 3.21 Å. The shortest Cs–Cs distance is 3.88 Å.", "DFT ends in this structure both from the starting structure and from a learned potential's guess. Those two relaxations were in r²SCAN, from whose result r²SCAN0 went on.", "Formation energy: −1.887 eV per atom, from bcc Cs (space group Im-3m), graphite (space group P6_3/mmc) and O₂ molecules.", "Magnetism: no moments.", "r²SCAN had relaxed the crystal to 21.17 Å³ per atom.", "Band gap (r²SCAN0): 6.11 eV, indirect, from a point near k = (0.2, 0, −0.2) to Γ. At their nearest, the two edges' k-points lie 0.25 Å⁻¹ apart. The least direct gap is 6.13 eV, at Γ. On this structure r²SCAN's gap is 3.96 eV, and its least direct gap is 3.98 eV. Here k is in the reciprocal axes of the conventional cell."]}, "run_times": {"this_calculation": ["The learned potential PET-MAD, first guess at the structure, which DFT may not use (24 atoms): 13 s on 4 vCPUs (Intel Xeon).", "r²SCAN single point, 4 runs (24 atoms): from 10 s (24 k-points, spin-polarised) to 22 s (80 k-points) on 16 vCPUs, summing to 60 s.", "r²SCAN single point (24 atoms, 8 k-points): 12 s on 4 vCPUs (Intel Xeon).", "r²SCAN relaxation, 2 runs (24 atoms): 12 s (12 k-points, 8 steps) and 16 s (24 k-points, 9 steps) on 16 vCPUs (AMD EPYC).", "r²SCAN0 relaxation (24 atoms, 8 k-points, 5 steps): 53 s on 16 vCPUs (AMD EPYC).", "r²SCAN single point with band energies, 2 runs (24 atoms, 24 k-points): 7 s (bands at 21 k-points) and 18 s (bands at 75 k-points) on 16 vCPUs.", "r²SCAN0 single point with band energies (24 atoms, 12 k-points, bands at 2 k-points): 43 s on 16 vCPUs (Intel Xeon).", "Together these used 57 vCPU-minutes."]}}